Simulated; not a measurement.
{"formula": "Rb2Np2SnSe6", "space_group": "C2/m", "property": "orbital make-up of the electronic states", "method": {"name": "r²SCAN+rVV10, with Löwdin's projections of the states", "program": "our DFT code", "known_error": "In our tests on 61 crystals, our DFT code and VASP agreed within 0.05 eV on a centre and 1 point on a share nine times in ten, but another choice of orbitals often changes a share by 10 to 60% of itself, and typically moves a centre by 0.1 eV, or by 0.3 for an early metal's d and 0.7 for a metal's p."}, "notes": ["Our DFT code projects the states on free atoms' orbitals, made orthogonal by Löwdin's method, and our own script averages over energy, so counts and shares are approximate.", "A shell's centre is the mean energy of the middle 80% of its filled states, over all its element's atoms, and its marks are the means around their 10% and 90% points. Its count includes its share of the bonds, so a formally empty shell has one too.", "Energies are from the valence-band top, and states are counted down to −12 eV, or −17 for Rb 4p, Np 6d, Sn 5s, Sn 5p and Se 4p. A shell may have gaps between its marks, so its centre is a mean and needn't be a level. Weight in a distant band can pull a mark far out, and the centre too.", "In reality the 5f states of Np are much changed by spin–orbit coupling and by correlation, which are left out, so their figures are only a rough guide.", "The shares of the highest filled and the lowest empty state are means over any states that are degenerate with them. Those within 0.3 eV can differ, since a flatter band nearby can outweigh that state.", "The rest of the states lies in shells that aren't named, such as most elements' outer s, or in no orbital, as between the atoms. Most metals' empty p shells aren't projected on, so their neighbours' counts and shares take in part of that weight.", "The d shell of Np is wide enough to take in part of the neighbours' states, so its weight in the filled states can be too high.", "These states are calculated without spin–orbit coupling, which would split Rb 4p, Se 4p and Sn 5p.", "The remaining notes are on the crystal's structure and ground state.", "A partly filled 5f shell has several states in r²SCAN, and a calculation can end in one that is up to 0.1 eV per atom above the lowest, with another gap and another ranking of the magnetic orders.", "The ground state's moments on neptunium are the spins alone, without the orbital moments that spin–orbit coupling brings. The real moments on neptunium, and their order, may be quite different, or they may vanish.", "r²SCAN puts the filled 5f levels of neptunium too high and the empty ones too low, so the real gap may be much wider than r²SCAN's.", "r²SCAN+rVV10 can choose the wrong magnetic order, or give one to a crystal that really has none."], "caution": "The crystal's structure or ground state is in some doubt; see the notes after the results.", "structure": {"cell": {"a": 7.322, "b": 12.73, "c": 8.253, "beta": 106.09}, "sites": [["Rb", "4g", 0, 0.1591, 0], ["Np", "4h", 0, 0.3339, 0.5], ["Sn", "2c", 0, 0, 0.5], ["Se", "4i", 0.2906, 0, 0.3045], ["Se", "8j", 0.2351, 0.1755, 0.6937]], "relaxed_in": "r²SCAN+rVV10", "starting_structure": "a calculated one from the Alexandria database"}, "values": {"filled_shells": {"Rb 4p": {"electrons_per_atom": 6.0, "centre_eV": -11.05, "lower_mark_eV": -11.4, "upper_mark_eV": -10.9}, "Np 6d": {"electrons_per_atom": 2.3, "centre_eV": null, "lower_mark_eV": null, "upper_mark_eV": -1.3}, "Np 5f": {"electrons_per_atom": 3.9, "centre_eV": -1.17, "lower_mark_eV": -2.0, "upper_mark_eV": -0.7}, "Sn 5s": {"electrons_per_atom": 1.9, "centre_eV": -5.02, "lower_mark_eV": -7.7, "upper_mark_eV": -0.2}, "Sn 5p": {"electrons_per_atom": 1.6, "centre_eV": null, "lower_mark_eV": null, "upper_mark_eV": -1.9}, "Se 4p": {"electrons_per_atom": 4.6, "centre_eV": -2.17, "lower_mark_eV": -3.4, "upper_mark_eV": -1.1}}, "shares_within_0.3_eV_of_the_valence_band_top_percent": {"Se 4p": 46, "Sn 5s": 21, "Np 5f": 18, "Np 6d": 11, "the rest": 4}, "shares_within_0.3_eV_of_the_conduction_band_bottom_percent": {"Np 5f": 84, "Se 4p": 10, "Np 6d": 3, "Sn 5p": 1, "the rest": 2}, "shares_of_the_highest_filled_state_percent": {"Se 4p": 46, "Sn 5s": 19, "Np 5f": 17, "Np 6d": 10, "the rest": 7}, "shares_of_the_lowest_empty_state_percent": {"Np 5f": 88, "Se 4p": 5, "Np 6d": 3, "Sn 5p": 1, "the rest": 2}}, "ground_state": {"method": "r²SCAN+rVV10", "program": "our DFT code", "energy_above_hull_meV_per_atom": 31, "magnetic_order": "antiferromagnetic"}, "notes_on_the_results": {"notes": ["Part of Np 6d lies far down, among the s bands, which pull its lower mark down to −12.4 eV, and can pull its centre too, which comes out at −3.89 eV, so neither is given as a value.", "Part of Sn 5p lies far down, among the s bands, which pull its lower mark down to −11.2 eV, and can pull its centre too, which comes out at −3.71 eV, so neither is given as a value.", "The highest energy at which Rb 4p holds most of the states is −10.81 eV, and the next band begins 4.25 eV above that.", "The remaining notes are on the crystal's structure and ground state.", "The ground state's band edges weren't searched for again with spin–orbit coupling, so its gap with that may be too wide."]}, "run_times": {"this_property": ["Our DFT code, r²SCAN+rVV10 single point with density of states (22 atoms, 48 k-points, 280-point k-mesh for the density of states, spin-polarised): 14 min on 16 vCPUs (Intel Xeon)."]}}